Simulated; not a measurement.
{"formula": "RhB", "space_group": "Pnma", "property": "plasma frequency and Fermi velocity", "method": {"name": "r²SCAN", "program": "The DFT code and BoltzTraP2 26.3.1", "known_error": "In our tests on 28 metals, its plasma frequencies missed the measured ones by 13% in the median and were mostly too high, most of all in the magnets Fe and FeSn, at 1.7 and 2.6 times the measured."}, "notes": ["BoltzTraP2 interpolated the bands from 440 irreducible k-points. The sums over the Fermi surface are at 300 K, without spin–orbit coupling. The plasma frequency is Drude's, unscreened. All electrons are taken to have one mean free path λ, which isn't calculated. Correlations that make electrons heavier are left out."], "caution": "Some of these results are doubtful; see the notes after them.", "values": {"plasma_frequency_eV": 1.2, "rms_fermi_velocity_1e5_m_per_s": 2.4, "resistivity_times_mean_free_path_1e-16_ohm_m2": 88.5, "lowest_plasma_frequency_eV": 1.13, "highest_plasma_frequency_eV": 1.32, "resistivity_times_mean_free_path_along_best_axis_1e-16_ohm_m2": 87.6, "resistivity_times_mean_free_path_along_worst_axis_1e-16_ohm_m2": 89.5}, "structure": {"cell": {"a": 5.623, "b": 3.329, "c": 4.131}, "sites": [["Rh", "4c", 0.1752, 0.25, 0.1258], ["B", "4c", 0.0259, 0.25, 0.6199]], "relaxed_in": "r²SCAN", "starting_structure": "a calculated one from the Alexandria database"}, "ground_state": {"method": "r²SCAN", "program": "dft", "energy_above_hull_meV_per_atom": 71, "magnetic_order": "none"}, "notes_on_the_results": {"notes": ["The plasma frequency is 1.32 eV along c, 1.15 along a and 1.13 along b, with a root mean square of 1.20. On their own k-mesh, these sums have 0.093 states per eV and atom at the Fermi level.", "The resistivity times λ is 87.6 × 10⁻¹⁶ Ω m² along c, 88.3 along a and 89.5 along b, with a harmonic mean of 88.5.", "In this method it has few carriers, whose number rests on a slight overlap of the bands, so these figures are only rough.", "The remaining notes are on the crystal's structure and ground state.", "The crystal lies 71 meV per atom above another structure of this formula, one from the Materials Project in space group P6_3/mmc."]}, "run_times": {"this_property": ["r²SCAN single point with band energies (8 atoms, 560 k-points, bands at 175 k-points): 8 s on 4 vCPUs (AMD EPYC).", "r²SCAN single point with band energies, 2 runs (8 atoms, 560 k-points): 4 s (bands at 440 k-points) and 10 s (bands at 320 k-points) on 16 vCPUs (AMD EPYC).", "BoltzTraP2, band interpolation and Boltzmann transport, 2 runs (8 atoms, 4 bands): 3 s (175 irreducible k-points) and 3 s (440 irreducible k-points) on 4 vCPUs (Intel Xeon).", "Together these used 4.7 vCPU-minutes."]}}